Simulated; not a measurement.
{"formula": "MgRhSn", "space_group": "P-62m", "property": "relaxed structure and formation energy", "method": {"name": "r²SCAN", "program": "dft", "known_error": "On alloys and other crystals with few anions or none in our tests, it missed measured formation enthalpies by 0.05 eV per atom and volumes by 1.5% on average. Its competing phases and elements may have used any of our builds. Put on one zero, their energies agreed within 0.13 meV per atom in nine of ten, but about one magnetic run in fifty ended in another state."}, "notes": ["A learned potential took the relaxation's first steps, and DFT finished it. No distortion of lower symmetry was looked for, except any that an order of spins or orbitals brings, so the crystal may be unstable against one.", "The values with spin–orbit coupling rest on a further run, with no atom moved. All the others leave it out.", "The hull is built from a list of measured and predicted phases of these elements, in the same method. Most of those were relaxed by a learned potential and then loosely by DFT, which in a few left the potential's cell as it was.", "In our tests the cohesive energies of 22 transition metals missed by 0.4 eV per atom on average, and a compound carries its elements' errors in proportion.", "The states at the Fermi level are averaged over about 0.1 eV.", "A label such as Rh1 counts that element's sites, in the structure's order.", "The formation energy is relative to hcp Mg, fcc Rh and grey Sn.", "r²SCAN puts grey tin, the reference for Sn, about 0.1 eV per atom too far below white tin, the metal (against the real difference in Mehl et al., arXiv:2010.07168). So a metal's formation energy can be about 0.1 eV too high for each Sn atom, as our fit to measured intermetallics also finds, with a wide scatter. That changes its energy above the hull only where elemental Sn is a competing phase."], "structure": {"cell": {"a": 7.495, "c": 3.333}, "sites": [["Mg", "3f", 0.3849, 0, 0], ["Rh", "1a", 0, 0, 0], ["Rh", "2d", "1/3", "2/3", 0.5], ["Sn", "3g", 0.7152, 0, 0.5]], "relaxed_in": "r²SCAN", "before_relaxation": {"source": "a calculated one from the Alexandria database", "space_group": "P-62m", "cell": {"a": 7.545, "c": 3.374}, "sites": [["Mg", "3f", 0.3859, 0, 0], ["Rh", "1a", 0, 0, 0], ["Rh", "2d", "1/3", "2/3", 0.5], ["Sn", "3g", 0.716, 0, 0.5]]}}, "values": {"formation_energy_eV_per_atom": -0.47, "energy_above_hull_meV_per_atom": 46, "cohesive_energy_eV_per_atom": 3.94, "band_gap_eV": 0.0, "states_at_fermi_level_per_eV_per_atom": 0.43, "unenhanced_sommerfeld_coefficient_mJ_per_K2_per_mol_of_atoms": 1.02, "density_g_per_cm3": 7.55, "volume_Å3_per_atom": 18.02, "magnetic_order": "none", "formation_energy_with_spin_orbit_eV_per_atom": -0.467, "band_gap_with_spin_orbit_eV": 0.0, "states_at_fermi_level_with_spin_orbit_per_eV_per_atom": 0.43, "dimensions_of_bonding": 3, "is_polar": false, "nearest_neighbours_Å": {"Rh–Sn": 2.7, "Mg–Rh": 2.86}, "neighbours": {"Mg": "5 Rh (4 at 2.86 and 1 at 2.88 Å), 6 Sn (2 at 2.98 and 4 at 3.08 Å) and 2 Mg at 3.33 Å", "Rh1": "6 Sn at 2.71 Å and 3 Mg at 2.88 Å", "Rh2": "3 Sn at 2.70 Å, 6 Mg at 2.86 Å and 2 Rh at 3.33 Å", "Sn": "4 Rh (2 at 2.70 and 2 at 2.71 Å), 6 Mg (2 at 2.98 and 4 at 3.08 Å) and 2 Sn at 3.33 Å"}, "lowest_mixture_of_other_formulas": [{"formula": "MgRhSn2", "space_group": "Cmcm", "share_of_atoms": 0.333, "formation_energy_eV_per_atom": -0.402, "structure_is_by_analogy": true}, {"formula": "MgRh2Sn", "space_group": "Fm-3m", "share_of_atoms": 0.333, "formation_energy_eV_per_atom": -0.668, "structure_is_from": "the Materials Project"}, {"formula": "Mg2RhSn", "space_group": "P6_3/mmc", "share_of_atoms": 0.333, "formation_energy_eV_per_atom": -0.479, "structure_is_from": "OQMD"}], "energy_above_that_mixture_meV_per_atom": 46}, "notes_on_the_results": {"notes": ["Another structure of this formula, one from Alexandria in space group P4/nmm, lies 36 meV per atom below the crystal. That structure has a formation energy of −0.506 eV per atom and 19.5 Å³ per atom, and is listed with 6 atoms in its primitive cell. On its own mesh of k-points, that structure's gap is zero in r²SCAN.", "No lower state came from starting with parallel or opposed spins. The first, coarse run had moments, which died in the relaxation."]}, "run_times": {"relaxation_and_ground_state": ["The learned potential PET-MAD, first guess at the structure, which DFT may not use (9 atoms): 12 s on 4 vCPUs (AMD EPYC).", "r²SCAN single point, 10 runs (9 atoms): from 6 s (275 k-points, light settings) to 19 s (735 k-points) on 4 vCPUs, summing to 1.9 min.", "r²SCAN single point, 3 runs (18 atoms, spin-polarised, light settings): from 10 s (150 k-points) to 14 s (198 k-points) on 16 vCPUs (AMD EPYC), summing to 34 s.", "r²SCAN relaxation, 3 runs (9 atoms, 5 steps): from 11 s to 16 s (both of those: 275 k-points, spin-polarised) on 16 vCPUs (AMD EPYC), summing to 38 s.", "r²SCAN single point with band energies (9 atoms, 324 k-points, bands at 144 k-points): 11 s on 16 vCPUs (AMD EPYC).", "r²SCAN single point with density of states (9 atoms, 144 k-points, 1,152-point k-mesh for the density of states): 20 s on 4 vCPUs (Intel Xeon).", "r²SCAN+SOC single point with density of states (9 atoms, 144 k-points, 1,152-point k-mesh for the density of states): 16 s on 16 vCPUs (AMD EPYC).", "Together these used 36 vCPU-minutes."]}}